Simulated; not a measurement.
{"formula": "Y2NiAuAl6", "space_group": "P4mm", "property": "relaxed structure and formation energy", "method": {"name": "r²SCAN", "program": "our DFT code", "known_error": "On alloys and other crystals with few anions or none in our tests, it missed measured formation enthalpies by 0.05 eV per atom and volumes by 1.5% on average. Its competing phases and elements may have used any of our builds. Put on one zero, their energies agreed within 0.13 meV per atom in nine of ten, but about one magnetic run in fifty ended in another state."}, "notes": ["A learned potential took the relaxation's first steps, and DFT finished it. No distortion of lower symmetry was looked for, except any that an order of spins or orbitals brings, so the crystal may be unstable against one.", "The values with spin–orbit coupling rest on a further run, with no atom moved. All the others leave it out. In our tests on six compounds, our DFT code and VASP differed by 0.01 eV per atom on average in the coupling's effect on the formation energy.", "The hull is built from a list of measured and predicted phases of these elements, in the same method. Most of those were relaxed by a learned potential and then loosely by DFT, which in a few left the potential's cell as it was.", "In our tests the cohesive energies of 22 transition metals missed by 0.4 eV per atom on average, and a compound carries its elements' errors in proportion.", "The states at the Fermi level are averaged over about 0.1 eV.", "A label such as Y1 counts that element's sites, in the structure's order.", "The formation energy is relative to hcp Y (ferromagnetic in r²SCAN, unlike the real metal; the moments lower that metal by about 40 meV per Y atom), ferromagnetic fcc Ni, fcc Au and fcc Al.", "Our list of phases has no other structure of this formula, so none was compared."], "structure": {"cell": {"a": 4.168, "c": 10.694}, "sites": [["Y", "1a", 0, 0, 0], ["Y", "1b", 0.5, 0.5, 0.4802], ["Ni", "1a", 0, 0, 0.3495], ["Au", "1b", 0.5, 0.5, 0.8594], ["Al", "1a", 0, 0, 0.5638], ["Al", "1b", 0.5, 0.5, 0.0883], ["Al", "2c", 0.5, 0, 0.2458], ["Al", "2c", 0.5, 0, 0.7241]], "relaxed_in": "r²SCAN", "before_relaxation": {"source": "a calculated one, made by putting other elements into a structure from the Materials Project or the Crystallography Open Database and relaxing it with the learned potential PET-OMat", "space_group": "P4mm", "cell": {"a": 4.147, "c": 10.939}, "sites": [["Y", "1a", 0, 0, 0], ["Y", "1b", 0.5, 0.5, 0.4747], ["Ni", "1a", 0, 0, 0.3519], ["Au", "1b", 0.5, 0.5, 0.8598], ["Al", "1a", 0, 0, 0.5629], ["Al", "1b", 0.5, 0.5, 0.0857], ["Al", "2c", 0.5, 0, 0.2431], ["Al", "2c", 0.5, 0, 0.7211]]}}, "values": {"formation_energy_eV_per_atom": -0.617, "energy_above_hull_meV_per_atom": 31, "cohesive_energy_eV_per_atom": 4.4, "band_gap_eV": 0.0, "states_at_fermi_level_per_eV_per_atom": 0.36, "unenhanced_sommerfeld_coefficient_mJ_per_K2_per_mol_of_atoms": 0.84, "density_g_per_cm3": 5.32, "volume_Å3_per_atom": 18.58, "magnetic_order": "none", "formation_energy_with_spin_orbit_eV_per_atom": -0.627, "band_gap_with_spin_orbit_eV": 0.0, "states_at_fermi_level_with_spin_orbit_per_eV_per_atom": 0.35, "dimensions_of_bonding": 3, "is_polar": true, "nearest_neighbours_Å": {"Ni–Al": 2.29, "Au–Al": 2.45, "Y–Al": 3.08}, "neighbours": {"Y1": "12 Al (4 at 3.09, 4 at 3.35 and 4 at 3.61 Å) and 4 Au at 3.31 Å", "Y2": "12 Al (4 at 3.08, 4 at 3.26 and 4 at 3.34 Å) and 4 Ni at 3.26 Å", "Ni": "5 Al (1 at 2.29 and 4 at 2.36 Å) and 4 Y at 3.26 Å", "Au": "5 Al (1 at 2.45 and 4 at 2.54 Å) and 4 Y at 3.31 Å", "Al1": "1 Ni at 2.29 Å, 4 Al at 2.70 Å and 4 Y at 3.08 Å", "Al2": "1 Au at 2.45 Å, 4 Al at 2.68 Å and 4 Y at 3.09 Å", "Al3": "2 Ni at 2.36 Å (124° apart), 6 Al (2 at 2.68 and 4 at 2.95 Å) and 4 Y (2 at 3.26 and 2 at 3.35 Å) [distorted cuboctahedron]", "Al4": "2 Au at 2.54 Å, 6 Al (2 at 2.70 and 4 at 2.95 Å) and 4 Y (2 at 3.34 and 2 at 3.61 Å) [distorted cuboctahedron]"}, "lowest_mixture_of_other_formulas": [{"formula": "Y3Au4Al7", "space_group": "C2/m", "share_of_atoms": 0.35, "formation_energy_eV_per_atom": -0.75, "structure_is_from": "Alexandria"}, {"formula": "YNiAl4", "space_group": "Cmcm", "share_of_atoms": 0.3, "formation_energy_eV_per_atom": -0.582, "structure_is_from": "the Materials Project"}, {"formula": "YAl2", "space_group": "Fd-3m", "share_of_atoms": 0.225, "formation_energy_eV_per_atom": -0.581, "structure_is_from": "the Materials Project"}, {"formula": "Ni2Al3", "space_group": "P-3m1", "share_of_atoms": 0.125, "formation_energy_eV_per_atom": -0.64, "structure_is_from": "the Materials Project"}], "energy_above_that_mixture_meV_per_atom": 31}, "notes_on_the_results": {"notes": ["No lower state came from starting with parallel spins."]}, "run_times": {"relaxation_and_ground_state": ["Our DFT code, r²SCAN single point, 5 runs (10 atoms): from 9 s (196 k-points, light settings) to 20 s (486 k-points) on 4 vCPUs (AMD EPYC), summing to 77 s.", "Our DFT code, r²SCAN relaxation (10 atoms, 196 k-points, 6 steps): 25 s on 4 vCPUs (AMD EPYC).", "Our DFT code, r²SCAN single point with band energies (10 atoms, 256 k-points, bands at 126 k-points): 9 s on 16 vCPUs (AMD EPYC).", "Our DFT code, r²SCAN single point with density of states (10 atoms, 147 k-points, 1,176-point k-mesh for the density of states): 16 s on 4 vCPUs (AMD EPYC).", "Our DFT code, r²SCAN+SOC single point with density of states (10 atoms, 147 k-points, 1,176-point k-mesh for the density of states): 15 s on 16 vCPUs (AMD EPYC).", "Together these used 14 vCPU-minutes."]}}